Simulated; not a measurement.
{"formula": "YSc5N6", "space_group": "C2/m", "property": "point defect", "of": {"defect": "O on N's site", "site": ["N", "4i", 0.2582, 0, 0.7446]}, "method": {"name": "r²SCAN supercell at one k-point, searched from several starting structures in PBEsol, relaxed in VASP, given its energies by single points in our DFT code, corrected for its size, and set against HSE06's band edges", "program": "VASP 6.6.1 for the supercells' structures, with our DFT code for their energies, our DFT code for the band edges and the permittivity, and pydefect 0.10.1 for the correction", "known_error": "Twenty donors' levels were 0.15 eV from measured ones on average, but the seven deeper than 0.1 eV were 0.4 off and the worst 1.4; formation energies were 0.5 eV off for Schottky and Frenkel pairs, nearly all in halides, and a like calculation of neutral oxygen vacancies was 0.8 eV off. All those tests but the oxygen vacancies' had VASP's energies for the supercells, and not our DFT code's. The cells weren't relaxed again in our DFT code, which would usually change the energies only slightly."}, "notes": ["Charges from +1 to −1 were calculated, in a supercell of 72 atoms whose images lie 9.7 Å apart. There, at one mean-value k-point, away from Γ, VASP relaxed eleven defect structures with PBEsol, and then, with r²SCAN, the best at each charge that the defect held. A relaxation stops, often at its first step in the second functional, once it is predicted to gain under 4 meV more in the first or 8 meV in the second, and that gain is counted. One that runs out of steps may have up to 50 meV left. The size correction (after Kumagai and Oba) uses a static permittivity of 61 to 68 by axis. Of two sites it is on the one that is lowest at a charge of +1, by 0.02 eV in PBEsol. Its other charges were started only there, and on another site its levels may differ.", "N₂ and O₂ are taken as no richer than at 1000 K and 1 bar, and all else is at 0 K.", "Only the nearest neighbours are listed, so longer bonds may be left out."], "caution": "Some of these results are doubtful; see the notes after them.", "structure": {"cell": {"a": 5.6, "b": 9.701, "c": 5.595, "beta": 109.46}, "sites": [["Y", "2a", 0, 0, 0], ["Sc", "2d", 0, 0.5, 0.5], ["Sc", "4g", 0, 0.3337, 0], ["Sc", "4h", 0, 0.1689, 0.5], ["N", "4i", 0.2582, 0, 0.7446], ["N", "8j", 0.2434, 0.3284, 0.7453]], "relaxed_in": "r²SCAN", "starting_structure": "a calculated one from the Alexandria database"}, "values": {"host_band_gap_eV": 0.95, "stable_charges": [1, 0], "further_charges_may_be_stable": true, "transition_levels": [{"charges": "+1/0", "above_valence_band_eV": 0.95, "below_conduction_band_eV": 0.0, "kind": "shallow donor"}], "formation_energy_with_fermi_level_at_valence_band_top_eV": {"+1": -1.38, "0": -0.43}, "formation_energy_with_fermi_level_in_mid_gap_eV": -0.9, "growth_for_these_energies": {"favours_the_defect": "most", "chemical_potentials_from_elements_at_0_K_eV": {"O": -5.47, "N": -2.45}, "in_equilibrium_with": ["the phases into which the crystal would decompose, in its place", "solid YN from the Materials Project", "solid Y₆ON₅ from Alexandria"]}}, "ground_state": {"method": "r²SCAN", "program": "our DFT code", "energy_above_hull_meV_per_atom": 39, "magnetic_order": "none"}, "notes_on_the_results": {"notes": ["Its formation energy is below zero at every Fermi level, so either the crystal takes up this defect in bulk, or a competing phase that would limit it isn't listed.", "Aligned by the mean electrostatic potential, HSE06's valence-band top lies 0.40 eV below r²SCAN's, and its conduction-band bottom 0.18 eV above r²SCAN's, whose gap is 0.37 eV with the supercell's settings. Unless it is said below, a deep level stays put while those edges move, so its depth changes by that edge's shift.", "The formation energies and levels are from single points in our DFT code with r²SCAN, at the same k-point, on the structures that VASP relaxed: the perfect cell's and the defect's at a charge of +1. The elements' energies are our DFT code's too, as the chemical potentials are. The structures, the spins, the orbitals that decide which states count and the band masses are VASP's. So are r²SCAN's own gap and band edges above.", "The level (+1/0) is shallow: no deeper state of its electron was found by a search that began in PBEsol, and a hydrogen-like model with a calculated band mass of 0.25 free-electron masses binds it by under 0.01 eV.", "At a charge of +1, it has 5 Sc at 2.26 to 2.37 Å and 1 Y at 2.34 Å, where N had 5 Sc at 2.22 to 2.31 Å and 1 Y at 2.35 Å.", "These energies put the crystal 39 meV per atom above its competing phases of other formulas, so it is taken as level with them, which narrows the chemical potentials' range or fixes them.", "At a charge of −1 the extra electrons spread widely from each of the search's usual starting structures that settled in PBEsol, whose conduction band lies too low. So four distorted starting structures were relaxed again at a k-point where that band lies 0.75 eV higher. None gave a settled structure with those electrons localised in the gap. A DX centre isn't ruled out.", "The remaining notes are on the crystal's structure and ground state.", "In r²SCAN, a gap as narrow as this crystal's is often half the real one, or less."]}, "run_times": {"this_property": ["Our DFT code, r²SCAN single point (12 atoms, 4×4×4 k-mesh): 7 s on 4 vCPUs (Intel Xeon 6975P-C).", "Our DFT code, HSE06 single point with band energies (12 atoms, 5×5×5 k-mesh, bands at 2 k-points): 1.9 min on 16 vCPUs (Intel Xeon).", "Our DFT code, r²SCAN single point with band energies (12 atoms, 135 k-points, bands at 4 k-points): 12 s on 4 vCPUs (Intel Xeon 6975P-C).", "Our DFT code, r²SCAN DFPT Γ-point phonons, permittivity and Born charges with their ground state (12 atoms, 180 k-points, 8×8×8 k-mesh for the density and further k-points of its own for the field's response): 1.9 min on 16 vCPUs (AMD EPYC).", "pydefect, finite-size charge corrections, 10 runs: 2 to 3 s each on 4 vCPUs (AMD EPYC), summing to 25 s.", "Our DFT code, r²SCAN single point, 2 runs (72 atoms, 1 k-point): 20 s and 30 s (charged cell) on 4 vCPUs (Intel Xeon).", "Its runs, timed or not, include those on the perfect crystal, and any on an element, but not those behind its hull of competing phases."]}}